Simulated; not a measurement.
{"formula": "Rh4SnSb", "space_group": "Cmcm", "property": "electric field gradients and quadrupole couplings", "method": {"name": "r²SCAN", "program": "dft", "known_error": "In our tests on 74 crystals, 83 quadrupole couplings of various elements lay typically 10% from the measured ones, and within 25% four times in five, though small ones can be far off."}, "notes": ["The gradients are for atoms at rest. Vzz is the tensor's principal value of largest size. A coupling is the size of eQVzz/h, for the isotope's tabulated quadrupole moment Q (Stone, IAEA, INDC(NDS)-0833, 2021). A site's number counts its element's sites in the structure's order.", "Spin–orbit coupling is left out, which can move the gradients at and beside Sn and Sb. In our tests it moved some heavy elements' by next to nothing, and Bi's in Bi₂Se₃ by over half."], "caution": "Some of these results are doubtful; see the notes after them.", "structure": {"cell": {"a": 4.03, "b": 12.91, "c": 7.344}, "sites": [["Rh", "4a", 0, 0, 0], ["Rh", "4c", 0, 0.156, 0.25], ["Rh", "8f", 0, 0.3407, 0.0355], ["Sn", "4c", 0, 0.5168, 0.25], ["Sb", "4c", 0, 0.7979, 0.25]], "relaxed_in": "r²SCAN", "starting_structure": "a calculated one from the Alexandria database"}, "values": {"sites": {"Rh1": {"Vzz_1e21_V_per_m2": -5.06, "asymmetry": 0.2}, "Rh2": {"Vzz_1e21_V_per_m2": -3.56, "asymmetry": 0.18}, "Rh3": {"Vzz_1e21_V_per_m2": 4.48, "asymmetry": 0.07}, "Sn": {"Vzz_1e21_V_per_m2": 4.05, "asymmetry": 0.19}, "Sb": {"Vzz_1e21_V_per_m2": 21.4, "asymmetry": 0.4, "Vzz_axis": "along b", "isotope": "121Sb", "quadrupole_coupling_size_MHz": 281, "highest_NQR_line_MHz": 81.8}}}, "ground_state": {"method": "r²SCAN", "program": "dft", "energy_above_hull_meV_per_atom": 36, "magnetic_order": "none"}, "notes_on_the_results": {"notes": ["By Löwdin's projections, Sb's p orbital along the axis of Vzz holds 0.94 electrons, and the two across it 1.12 each on average. These counts move charge from anions to cations, so they compare only between sites with like neighbours, and to about 0.03 electron. In our tests an imbalance of under 0.2 electron followed the gradient poorly.", "At Rh1, Rh2, Rh3 and Sn, a coarser mesh of k-points may change the gradient by up to a quarter, or by 0.04 × 10²¹ V/m² where it is small."]}, "run_times": {"this_property": ["r²SCAN single point with electric field gradients, 2 runs (12 atoms): 13 s (480 k-points) and 23 s (1,120 k-points) on 16 vCPUs (AMD EPYC).", "r²SCAN single point (12 atoms, 480 k-points): 18 s on 16 vCPUs (AMD EPYC).", "Together these used 14 vCPU-minutes."]}}